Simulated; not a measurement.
{"formula": "ZnScCrO4", "space_group": "Imma", "property": "magnetic ground state among collinear orders", "method": {"name": "r²SCAN+U (U = 1 eV on Cr)", "program": "dft", "known_error": "On oxides and halides with a U in our tests, it told rightly whether a magnet has a net moment or is an antiferromagnet in 158 of 184, missed measured ordered moments by 0.3 μB on average, and gave an order to 10 of 11 that really have none. Its competing phases and elements may have used one too. Put on one zero, their energies agreed within 0.13 meV per atom in nine of ten, but about one magnetic run in fifty ended in another state."}, "notes": ["The moments are spins alone, and a site's is that within a sphere whose radius is about 0.4 of its atom's shortest bond.", "In our tests on oxides, the gap in r²SCAN with a U missed measured ones by 0.5 eV on average, and was about as often too wide as too narrow."], "caution": "Some of these results are doubtful; see the notes after them.", "structure": {"cell": {"a": 5.943, "b": 6.125, "c": 8.505}, "sites": [["Zn", "4e", 0, 0.25, 0.6229], ["Sc", "4a", 0, 0, 0], ["Cr", "4c", 0.25, 0.25, 0.25], ["O", "8h", 0, 0.0257, 0.2467], ["O", "8i", 0.2356, 0.25, 0.0149]], "relaxed_in": "r²SCAN+U (U = 1 eV on Cr)", "starting_structure": "a calculated one from the Alexandria database"}, "values": {"magnetic_order": "antiferromagnetic", "kind_of_order_is_decided_in_this_method": true, "net_moment_μB_per_formula_unit": 0.0, "site_moments_μB": {"Cr": [2.43, -2.43]}, "list_of_orders": [{"order": "the ground state's order (spins opposed in all of the Cr–Cr pairs at 2.99 Å, none at 5.23 Å and none at 6.11 Å)", "energy_meV_per_magnetic_atom": -12.4}, {"order": "spins opposed in all of the Cr–Cr pairs at 2.99 Å, half at 5.23 Å and all at 6.11 Å", "energy_meV_per_magnetic_atom": -11.8}, {"order": "spins opposed in all of the Cr–Cr pairs at 2.99 Å, all at 5.23 Å and none at 6.11 Å", "energy_meV_per_magnetic_atom": -9.9}, {"order": "spins opposed in half of the Cr–Cr pairs at 2.99 Å, half at 5.23 Å and all at 6.11 Å", "energy_meV_per_magnetic_atom": -7.3}, {"order": "parallel spins", "energy_meV_per_magnetic_atom": 0}]}, "ground_state": {"method": "r²SCAN+U", "program": "dft", "energy_above_hull_meV_per_atom": 35}, "notes_on_the_results": {"notes": ["By their coarse meshes of k-points, the list's energies can be several meV off.", "Spins are opposed in all of the Cr–Cr pairs at 2.97 Å. The spins form alternating (100) layers, 3.0 Å apart.", "This is the lowest state found from ten collinear starts. The list's distances and energies, per Cr, are from rougher runs with fewer k-points, on the structure relaxed from parallel spins. With the two compared states relaxed and with the full k-points, this state lies 14.6 meV per Cr below parallel spins. The list leaves out further states, from −7.1 up."]}}